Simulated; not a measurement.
{"formula": "NiCu", "space_group": "Cm", "property": "orbital make-up of the electronic states", "method": {"name": "r²SCAN, with Löwdin's projections of the states", "program": "our DFT code", "known_error": "In our tests on 61 crystals, our DFT code and VASP agreed within 0.05 eV on a centre and 1 point on a share nine times in ten, but another choice of orbitals often changes a share by 10 to 60% of itself, and typically moves a centre by 0.1 eV, or by 0.3 for an early metal's d and 0.7 for a metal's p."}, "notes": ["Our DFT code projects the states on free atoms' orbitals, made orthogonal by Löwdin's method, and our own script averages over energy, so counts and shares are approximate.", "A shell's centre is the mean energy of the middle 80% of its filled states, over all its element's atoms, and its marks are the means around their 10% and 90% points. Its count includes its share of the bonds, so a formally empty shell has one too.", "Energies are from the Fermi level, and states are counted down to −12 eV. A shell may have gaps between its marks, so its centre is a mean and needn't be a level. Weight in a distant band can pull a mark far out, and the centre too.", "Densities of states are of both spins, and are converged to about 5%, except beside narrow peaks and in dips. Those at the Fermi level are averaged over about 0.1 eV, so beside a steep edge they take in its tail.", "The rest of the states lies in shells that aren't named, such as most elements' outer s, or in no orbital, as between the atoms. Most metals' empty p shells aren't projected on, so their neighbours' counts and shares take in part of that weight.", "The remaining notes are on the crystal's structure and ground state.", "r²SCAN can give a metal moments that are too large, or that the real one lacks, and can choose the wrong order."], "caution": "The crystal's structure or ground state is in some doubt; see the notes after the results.", "values": {"filled_shells": {"Ni 3d": {"electrons_per_atom": 8.9, "centre_eV": -1.8, "lower_mark_eV": -3.9, "upper_mark_eV": -0.5}, "Cu 3d": {"electrons_per_atom": 9.8, "centre_eV": -2.96, "lower_mark_eV": -4.5, "upper_mark_eV": -1.3}}, "states_at_the_fermi_level_per_eV_per_atom": 0.8, "mean_states_per_eV_per_atom_in_ranges_from_the_fermi_level": {"−1.5 to 0 eV": 1.83, "−0.3 to 0 eV": 1.04, "0 to 0.3 eV": 0.71, "0 to 1.5 eV": 0.43}, "shares_at_the_fermi_level_percent": {"Ni 3d": 77, "Cu 3d": 9, "the rest": 14}, "states_at_the_fermi_level_per_eV_per_atom_of_its_element": {"Ni 3d": 1.23, "Cu 3d": 0.15}}, "structure": {"cell": {"a": 9.322, "b": 2.478, "c": 5.893, "beta": 105.48}, "sites": [["Ni", "2a", 0, 0, 0], ["Ni", "2a", 0.0546, 0, 0.6107], ["Ni", "2a", 0.3972, 0, 0.2777], ["Cu", "2a", 0.3348, 0, 0.6661], ["Cu", "2a", 0.6703, 0, 0.3323], ["Cu", "2a", 0.7232, 0, 0.9448]], "relaxed_in": "r²SCAN", "starting_structure": "a calculated one from the Alexandria database"}, "ground_state": {"method": "r²SCAN", "program": "our DFT code", "energy_above_hull_meV_per_atom": 65, "magnetic_order": "antiferromagnetic", "kind_of_order_is_decided_in_this_method": false}, "notes_on_the_results": {"notes": ["Within 1.5 eV of the Fermi level the density of states, per eV and atom and averaged over about 0.1 eV, is highest (2.66) at −0.85 eV. Within 1.5 eV of the Fermi level it is lowest (0.28) at +1.35 eV.", "The remaining notes are on the crystal's structure and ground state.", "Another structure of this formula, one from the Materials Project in space group R-3m, lies 26 meV per atom below the crystal.", "The magnetic order is undecided, since the lowest states are too close to rank with confidence."]}, "run_times": {"this_property": ["Our DFT code, r²SCAN single point with density of states (12 atoms, 336 k-points, 2,496-point k-mesh for the density of states, spin-polarised): 2.9 min on 16 vCPUs (AMD EPYC)."]}}